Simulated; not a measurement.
{"formula": "LaPtAl", "space_group": "Pnma", "property": "Raman spectrum", "method": {"name": "harmonic modes at Γ, from force constants by perturbation theory in r²SCAN", "program": "The DFT code, with our own scripts for the modes and their symmetries", "known_error": "In our tests on 8 metals, half of 23 measured Raman lines were met within 2.1%, but three were 13 to 15% off."}, "notes": ["The lines' areas aren't calculated.", "The k-points can move a metal's low modes far: in our tests a denser mesh raised one by half in one metal, and made a large imaginary one real in another.", "The values leave out spin–orbit coupling."], "caution": "Some of these results are doubtful; see the notes after them.", "values": {"lines_allowed_by_symmetry": 18, "strongest_line_cm-1": null, "strongest_line_percent_of_area": null, "strongest_line_efficiency_1e-9_per_cm_per_sr": null, "total_efficiency_1e-9_per_cm_per_sr": null, "lines": [{"frequency_cm-1": 45, "symmetry": "Ag", "kinetic_energy_and_motion": "Pt 66%, La 31%"}, {"frequency_cm-1": 68, "symmetry": "B3g", "kinetic_energy_and_motion": "Pt 95%"}, {"frequency_cm-1": 69, "symmetry": "B1g", "kinetic_energy_and_motion": "Pt 79%, La 21%"}, {"frequency_cm-1": 73, "symmetry": "Ag", "kinetic_energy_and_motion": "Pt 91%"}, {"frequency_cm-1": 82, "symmetry": "Ag", "kinetic_energy_and_motion": "La 82%, Pt 17%"}, {"frequency_cm-1": 83, "symmetry": "B2g", "kinetic_energy_and_motion": "Pt 62%, La 35%"}, {"frequency_cm-1": 86, "symmetry": "B2g", "kinetic_energy_and_motion": "Pt 82%, La 17%"}, {"frequency_cm-1": 102, "symmetry": "B1g", "kinetic_energy_and_motion": "La 72%, Pt 21%"}, {"frequency_cm-1": 116, "symmetry": "B3g", "kinetic_energy_and_motion": "La 95%"}, {"frequency_cm-1": 121, "symmetry": "B2g", "kinetic_energy_and_motion": "La 69%, Pt 24%"}, {"frequency_cm-1": 128, "symmetry": "Ag", "kinetic_energy_and_motion": "La 76%, Pt 21%"}, {"frequency_cm-1": 131, "symmetry": "B2g", "kinetic_energy_and_motion": "La 70%, Pt 30%"}, {"frequency_cm-1": 220, "symmetry": "B3g", "kinetic_energy_and_motion": "Al 97%"}, {"frequency_cm-1": 237, "symmetry": "B1g", "kinetic_energy_and_motion": "Al 93%"}, {"frequency_cm-1": 251, "symmetry": "Ag", "kinetic_energy_and_motion": "Al 99%"}, {"frequency_cm-1": 255, "symmetry": "Ag", "kinetic_energy_and_motion": "Al 92%"}, {"frequency_cm-1": 259, "symmetry": "B2g", "kinetic_energy_and_motion": "Al 97%"}, {"frequency_cm-1": 267, "symmetry": "B2g", "kinetic_energy_and_motion": "Al 92%"}], "optical_modes_by_where_symmetry_allows_them": {"Raman": "6Ag + 3B1g + 6B2g + 3B3g", "infrared": "5B1u + 2B2u + 5B3u", "neither Raman nor infrared": "3Au"}}, "structure": {"cell": {"a": 7.303, "b": 4.569, "c": 7.828}, "sites": [["La", "4c", 0.0384, 0.25, 0.1754], ["Pt", "4c", 0.2879, 0.25, 0.8823], ["Al", "4c", 0.1386, 0.25, 0.5661]], "relaxed_in": "r²SCAN", "starting_structure": "a calculated one from the Materials Project"}, "ground_state": {"method": "r²SCAN", "program": "dft", "energy_above_hull_meV_per_atom": 0, "magnetic_order": "none"}, "notes_on_the_results": {"notes": ["In r²SCAN the crystal has no gap, so any laser would be in resonance.", "A separate calculation of its harmonic spectrum, by frozen waves, found no imaginary mode at its own wavevectors."]}, "run_times": {"this_property": ["r²SCAN DFPT Γ-point phonons with their ground state (12 atoms, 320 k-points): 13 min on 16 vCPUs (AMD EPYC)."]}}